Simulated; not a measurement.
{"step": "Al(Me-amd)I2* → AlI2* + Me-amd*", "abbreviations": {"Me-amd": "N,N'-dimethylacetamidinate, C4H9N2"}, "face": "RhAl(110)", "about": "Part of a network of reactions for the thermal atomic layer deposition of RhAl on itself. The slab was cut from the crystal at rev-vdW-DF2's lattice (a = 2.990 Å), and is 6.4 Å thick, with its lowest 50% of atoms held and Al and Rh outermost. In rev-vdW-DF2 it had the lowest surface energy of 8 endings of 5 low-index faces that aren't polar, each in its smallest cell, at chemical potentials midway between those of the film's equilibria with its two neighbouring solids. In rev-vdW-DF2's tests of this slab with Cl, CO and an adatom, a finer k-mesh than the energies' moved an energy of adsorption by up to 0.04 eV (2.3%), a wider cell (where the site was the same) by 0.009 eV (0.5%), and more held layers by 0.06 eV (3.7%), where the percentages are of those energies' mean size.", "method": "Plane-wave PAW DFT in our DFT code. rev-vdW-DF2 made the structures and vibrations, from starts that learned potentials proposed, and r²SCAN+rVV10, optB88-vdW and RPBE are single points on those structures. optB88-vdW is close kin to rev-vdW-DF2, so their agreement shows little, and RPBE has no dispersion, so it binds large fragments too weakly. A star marks what is adsorbed. Each fragment is alone in its cell on a clean face, where a film that grows is crowded and rough. Energies are electronic, with no zero-point energy unless they say so. The slab is Al32Rh32, with its lowest 32 atoms held, in a cell of 1.01 nm² by 25 Å, with a dipole correction. Its k-mesh is 2×2 shifted for structures and 3×3 for energies, which are extrapolated from a Gaussian smearing of 0.2 eV. Each energy had a search for lower electronic states. rev-vdW-DF2's also tested for a magnet, and the other methods have spin only where it found one. Reactants and products are each at their lowest found, and apart, from runs that aren't among those timed here.", "search": "The learned potential PET-MAD began 64 scans, and refined the lowest. Another learned potential climbed from 32 copies of the lowest tops.", "known_errors": ["Against 9 binding energies of H, O and small molecules on Ru, Rh and Ir, derived from measurements, the mean absolute error was 0.33 eV (29% of the mean size) in rev-vdW-DF2, 0.49 (43%) in r²SCAN+rVV10, 0.33 (29%) in optB88-vdW and 0.29 (25%) in RPBE. In rev-vdW-DF2, all of them were too strong. RPBE's error is mostly that of NH₃ and two alkanes, which it binds too weakly or not at all. In rev-vdW-DF2, 7 differences between them of over 0.2 eV (0.61 on average) were 25% off, and 100% had the right sign. So rev-vdW-DF2 missed our pass mark (0.2 eV and 25%, with differences under 50% off and 85% right in sign). Trends between faces are barely tested. No measured case had a halogen, a precursor or a large ligand, or was on Mo or a compound.", "In all 26 whole reactions that were checked against tabulated enthalpies (of metal halides, carbonyls and RuO₄), all four methods put the way from the gaseous precursor to the film too far uphill, by a mean 1.6 to 1.9 eV a molecule (47% to 57% of the mean size). Their spread doesn't show this error, and how it's shared among the steps is unknown.", "A random 162 steps were searched again on PET-MAD alone, about three times as hard and from another seed. In rev-vdW-DF2 its top was over 0.1 eV lower (about 14% of a typical barrier) in 24, and that much higher in 11. Only 10 of the lower ones were converged saddles that lead to the products, and those were at most 0.5 eV lower.", "As a test of the program alone, VASP made r²SCAN+rVV10 single points on the same structures for 1099 steps of smaller fragments without spin. Its barriers differed from our DFT code's by a mean 0.004 eV (0.6% of their mean size), and by at most 0.03."], "outcome": "Its barrier is unknown, which doesn't show that the step is slow. DFT converged no saddle on the lowest proposed path, and gave no sound estimate of its top.", "reaction_energy_eV": {"rev-vdW-DF2": 1.16, "r²SCAN+rVV10": 1.26, "optB88-vdW": 1.1, "RPBE": 1.18, "range": "0.16 eV, 14% of their mean size (0.16 eV without RPBE)", "signs": "agree"}, "doubts": ["Some of these results are doubtful; see the notes after them."], "notes_on_the_results": {"doubts": ["Al(Me-amd)I2* is 0.55 eV higher in rev-vdW-DF2 in the lowest pose found with no bond past the usual limit.", "AlI2* has a pose 0.26 eV lower in rev-vdW-DF2 that counts as broken, though its Al–I distance is only 3.53 Å, so its energy depends on where a bond is taken to end."]}, "run_times": ["a search for a fragment's poses with the learned potential PET-MAD (82 atoms): 671 s on 16 vCPUs (AMD EPYC).", "a search for a step's saddles with the learned potential PET-MAD (82 atoms): 2,881 s on 16 vCPUs (Intel Xeon).", "rev-vdW-DF2 search for a saddle and its ends in our DFT code, with the learned potential PET-MAD choosing the steps (82 atoms): 1,348 s on 16 vCPUs (AMD EPYC).", "rev-vdW-DF2 relaxation of a slab in our DFT code (64 atoms): 21 s on 16 vCPUs (AMD EPYC).", "rev-vdW-DF2 single point on a slab in our DFT code, with a search for lower electronic states, 2 runs (64 atoms): 12 to 153 s each on 16 vCPUs (AMD EPYC).", "r²SCAN+rVV10 single point on a slab in our DFT code, with a search for lower electronic states (64 atoms): 72 s on 16 vCPUs (AMD EPYC).", "optB88-vdW single point on a slab in our DFT code, with a search for lower electronic states (64 atoms): 21 s on 16 vCPUs (AMD EPYC).", "RPBE single point on a slab in our DFT code, with a search for lower electronic states (64 atoms): 18 s on 16 vCPUs (AMD EPYC).", "searches for saddles and their ends with a learned potential, and not DFT (82 atoms): 40 s on one shared H100.", "rev-vdW-DF2 relaxation of a held top in our DFT code, with the learned potential PET-MAD choosing the steps (82 atoms): 129 s on 16 vCPUs (AMD EPYC)."]}